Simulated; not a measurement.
{"formula": "Tl2AgAuTe2", "space_group": "P-6m2", "property": "plasma frequency and Fermi velocity", "method": {"name": "r²SCAN+rVV10", "program": "The DFT code and BoltzTraP2 26.3.1", "known_error": "In our tests on 28 metals, its plasma frequencies missed the measured ones by 13% in the median and were mostly too high, most of all in the magnets Fe and FeSn, at 1.7 and 2.6 times the measured."}, "notes": ["The remaining notes are on the crystal's structure and ground state.", "r²SCAN+rVV10 puts Cu's and Ag's filled d levels too high, so such a compound's gap is typically 0.6 to 1.1 eV too narrow, and can close."], "caution": "Some of these results are doubtful; see the notes after them.", "values": {"plasma_frequency_eV": null, "rms_fermi_velocity_1e5_m_per_s": null, "resistivity_times_mean_free_path_1e-16_ohm_m2": null}, "structure": {"cell": {"a": 4.729, "c": 9.039}, "sites": [["Tl", "2g", 0, 0, 0.2495], ["Ag", "1c", "1/3", "2/3", 0], ["Au", "1f", "2/3", "1/3", 0.5], ["Te", "1d", "1/3", "2/3", 0.5], ["Te", "1e", "2/3", "1/3", 0]], "relaxed_in": "r²SCAN+rVV10", "starting_structure": "a calculated one from the Open Quantum Materials Database"}, "ground_state": {"method": "r²SCAN+rVV10", "program": "dft", "energy_above_hull_meV_per_atom": 22, "magnetic_order": "none"}, "notes_on_the_results": {"notes": ["BoltzTraP2 interpolated the bands from 252 irreducible k-points. The sums over the Fermi surface are at 300 K, without spin–orbit coupling. The plasma frequency is Drude's, unscreened. All electrons are taken to have one mean free path λ, which isn't calculated. Correlations that make electrons heavier are left out. The figures below failed a check, so they are only a guide, and aren't given as values.", "The plasma frequency is 0.33 eV in the ab plane and 0.13 along c, with a root mean square of 0.28. The root-mean-square velocity is 3.01 × 10⁵ m/s. On their own k-mesh, these sums have 0.010 states per eV and atom at the Fermi level.", "The resistivity times λ is 1500 × 10⁻¹⁶ Ω m² in the ab plane and 12000 along c, with a harmonic mean of 2100. A product of over 999 isn't given as a value, since it is only rough, and the k-mesh's noise can make it far too low.", "With under 0.02 states per eV and atom at the Fermi level the sums are unsure, since the k-meshes may miss or misjudge such small pockets of carriers. The valence and conduction bands overlap by next to nothing, if at all, so the number of carriers depends strongly on the temperature.", "A plasma frequency under 0.2 eV may be mostly the k-mesh's noise."]}, "run_times": {"this_property": ["r²SCAN+rVV10 single point with band energies (6 atoms, 405 k-points, bands at 42 k-points): 27 s on 4 vCPUs (Intel Xeon).", "r²SCAN+rVV10 single point with band energies, 4 runs (6 atoms, 405 k-points): from 6 s (bands at 120 k-points) to 36 s (bands at 320 k-points) on 16 vCPUs, summing to 84 s.", "BoltzTraP2, band interpolation and Boltzmann transport, 3 runs (6 atoms, 5 bands): from 4 s (120 irreducible k-points) to 5 s (252 irreducible k-points) on 4 vCPUs (AMD EPYC), summing to 14 s.", "Together these used 25 vCPU-minutes."]}}